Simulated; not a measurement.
{"formula": "La6OsI10", "space_group": "P-1", "property": "orbital make-up of the electronic states", "method": {"name": "r²SCAN+rVV10, with Löwdin's projections of the states", "program": "our DFT code", "known_error": "In our tests on 61 crystals, our DFT code and VASP agreed within 0.05 eV on a centre and 1 point on a share nine times in ten, but another choice of orbitals often changes a share by 10 to 60% of itself, and typically moves a centre by 0.1 eV, or by 0.3 for an early metal's d and 0.7 for a metal's p."}, "notes": ["Our DFT code projects the states on free atoms' orbitals, made orthogonal by Löwdin's method, and our own script averages over energy, so counts and shares are approximate.", "A shell's centre is the mean energy of the middle 80% of its filled states, over all its element's atoms, and its marks are the means around their 10% and 90% points. Its count includes its share of the bonds, so a formally empty shell has one too.", "Energies are from the valence-band top, and states are counted down to −12 eV, or −17 for La 5d and I 5p. A shell may have gaps between its marks, so its centre is a mean and needn't be a level. Weight in a distant band can pull a mark far out, and the centre too.", "The shares of the highest filled and the lowest empty state are means over any states that are degenerate with them. Those within 0.3 eV can differ, since a flatter band nearby can outweigh that state.", "The rest of the states lies in shells that aren't named, such as most elements' outer s, or in no orbital, as between the atoms. Most metals' empty p shells aren't projected on, so their neighbours' counts and shares take in part of that weight.", "The d shell of La is wide enough to take in part of the neighbours' states, so its weight in the filled states can be too high.", "The f shell of La is empty in the free atom, so its count is mixed in from other states, and its weight in the filled states depends much on the projection.", "r²SCAN puts the empty f levels of La too low, so their share of the lowest empty states can be too high.", "These states are calculated without spin–orbit coupling, which would split I 5p and Os 5d."], "caution": "The crystal's structure or ground state is in some doubt; see the notes after the results.", "values": {"filled_shells": {"La 5d": {"electrons_per_atom": 2.0, "centre_eV": -2.92, "lower_mark_eV": null, "upper_mark_eV": -0.1}, "La 4f": {"electrons_per_atom": 0.2, "centre_eV": -2.55, "lower_mark_eV": -4.2, "upper_mark_eV": -0.4}, "Os 5d": {"electrons_per_atom": 6.8, "centre_eV": -2.16, "lower_mark_eV": -2.6, "upper_mark_eV": -1.7}, "I 5p": {"electrons_per_atom": 5.3, "centre_eV": -4.02, "lower_mark_eV": -5.0, "upper_mark_eV": -3.1}}, "shares_within_0.3_eV_of_the_valence_band_top_percent": {"La 5d": 74, "I 5p": 5, "La 4f": 4, "the rest": 16}, "shares_within_0.3_eV_of_the_conduction_band_bottom_percent": {"La 5d": 69, "La 4f": 8, "I 5p": 8, "the rest": 14}, "shares_of_the_highest_filled_state_percent": {"La 5d": 70, "I 5p": 8, "La 4f": 6, "the rest": 16}, "shares_of_the_lowest_empty_state_percent": {"La 5d": 71, "La 4f": 8, "I 5p": 7, "the rest": 14}}, "structure": {"cell": {"a": 8.058, "b": 9.845, "c": 10.115, "alpha": 108.56, "beta": 97.67, "gamma": 105.92}, "sites": [["La", "2i", 0.0271, 0.7239, 0.9186], ["La", "2i", 0.1196, 0.0418, 0.7468], ["La", "2i", 0.3732, 0.144, 0.1804], ["Os", "1a", 0, 0, 0], ["I", "2i", 0.0895, 0.3731, 0.8164], ["I", "2i", 0.1929, 0.7235, 0.6373], ["I", "2i", 0.2763, 0.087, 0.4637], ["I", "2i", 0.368, 0.4765, 0.2796], ["I", "2i", 0.4488, 0.8134, 0.091]], "relaxed_in": "r²SCAN+rVV10", "starting_structure": "a measured one from the Crystallography Open Database"}, "ground_state": {"method": "r²SCAN+rVV10", "program": "our DFT code", "energy_above_hull_meV_per_atom": 0, "magnetic_order": "none"}, "notes_on_the_results": {"notes": ["Part of La 5d lies far down, among the s bands, which pull its lower mark down to −7.9 eV, so that isn't given as a value.", "The remaining notes are on the crystal's structure and ground state.", "In r²SCAN+rVV10, a gap as narrow as this crystal's is often half the real one, or less."]}, "run_times": {"this_property": ["Our DFT code, r²SCAN+rVV10 single point with density of states (17 atoms, 4×4×4 k-mesh, 336-point k-mesh for the density of states): 3.3 min on 16 vCPUs (AMD EPYC)."]}}